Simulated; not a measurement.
{"material": "amorphous SiO₂/largely crystalline HfO₂ with an oxide layer of 50% Ge and 50% Y", "family": "dipole layers between amorphous silica and largely crystalline hafnia", "design": {"dopant": "Y", "codopant": "Ge", "share": 50}, "added_cations_1e14_per_cm2": {"Ge": 3.63, "Y": 3.63}, "method": "Learned potentials made this structure. NEP89 quenched the two films, and PET-MAD relaxed them, and then, with every mass set to 25 u, melted the middle of the stack at 5000 K, held it at 3200 K for 4.5 ps, cooled it to 1400 K in 9 ps and then to 100 K, and relaxed it. r²SCAN at 500 eV (PAW, Γ point, dipole correction) then relaxed it for up to 12 steps, towards 0.12 eV/Å. Atoms tagged 0 stayed where the potentials put them, and those tagged 2 moved as one body. The undoped stacks' and crystalline oxides' values were calculated beforehand in the DFT code, with the same PAW files. A threshold shift is the vacuum step of a blank, which is the same stack with a layer of HfO₂, less this stack's.", "check_against_measurements": "This method missed its check: for six elements, differences between mean shifts were 0.32 V off, where 0.25 was allowed and predicting no change gives 0.44. That supports a large change's direction, and not its size. The other quantities are unchecked. No measured shift was compared for Ge. Measured with Y alone, in other stacks: −0.14 V for 0.1 nm of its oxide, and −0.22 V for 0.7 nm (Zheng et al., IEEE Transactions on Electron Devices, 2022).", "limits": "There is no silicon channel, gate metal or fixed charge, and the layer was put at the interface by hand. The potentials have no explicit long-range electrostatics. PET-MAD's energies favour large dipoles more than r²SCAN's do, so it probably exaggerates differences between layers. The slab's free faces can set its gap. The melt's height is fixed by an assumed volume for each oxide, which the added thickness mostly repeats.", "note": "This is one small glass. Its step scatters from glass to glass by 0.6 to 1.2 V, depending on the layer, so only the mean of many is a prediction. A state's shares are as the DFT code divides it among the atoms, and another division would give other shares.", "zero_of_the_shifts": "The blank only adds HfO₂ to HfO₂, which should shift nothing, yet its vacuum step lies 0.26 ± 0.05 V from that of the stack with no layer, for an unknown cause. So the zero of these shifts is unsure by about that much, and those from the blank were mostly more negative than the measured ones. This layer's mean shift is negative from the blank and positive from the stack with no layer, so the calculation doesn't show which way it moves a threshold.", "threshold_shift_of_all_cells_V": {"mean": -0.162, "standard_error": 0.073, "cells": 127, "mean_from_the_stack_with_no_layer": 0.098}, "r2SCAN": {"vacuum_step_hafnia_less_silica_eV": -1.956, "slab_gap_eV": 3.844, "highest_filled_state_shares": {"O": 0.93, "Si": 0.0, "Hf": 0.04, "Ge": 0.0, "Y": 0.03}, "lowest_empty_state_shares": {"O": 0.39, "Si": 0.0, "Hf": 0.6, "Ge": 0.0, "Y": 0.0}, "threshold_shift_V": 0.363, "largest_force_left_eV_per_angstrom": 0.355, "dopants": {"Ge": {"effective_coordination_number": 3.92, "oxygen_bond_angstrom": 1.757, "share_of_its_oxygens_on_Si": 0.2, "share_of_its_oxygens_on_Hf": 0.8}, "Y": {"effective_coordination_number": 4.94, "oxygen_bond_angstrom": 2.244, "share_of_its_oxygens_on_Si": 0.47, "share_of_its_oxygens_on_Hf": 0.58}}, "Si_O_Si_bridges": 41, "oxygens_on_one_Si": 14, "O_O_bonds": 0}, "structure_from_the_learned_potentials": {"cell_angstrom": [10.5, 10.5, 29.0], "elements": "O O O Si O Si O Si O O O Si Si O Si O Si O O Si O O O Si Si O O O Si Si O Si O Si O Si O Si O Si O O Si O Si O O O O Si O O O O O O O O O O Si O Si O Si O O O O O Si O O O O O Hf O Hf Hf Hf Hf O O O O Hf O O Hf O O Hf O O Hf O O Hf O O O Hf O O O O Hf O Hf Hf O O O Hf O Hf O Hf O Hf O O Hf O O O O O O O O O O Hf Hf O Hf O Hf O O Hf O O O O O Ge O O Y Y Ge Ge O Y Y O O O O Ge O O O", "tags": "0001011001011100000101101101110001101010100110110100101011000011010100011111211122112121222222122211211121212212221112121112222121121121221221121111111111111111111111", "positions_angstrom": [[5.747, 2.725, 7.574], [1.735, 3.892, 5.606], [0.318, 4.396, 7.752], [6.416, 2.88, 9.036], [6.294, 5.914, 7.434], [4.286, 4.121, 15.21], [10.068, 9.154, 15.571], [0.259, 4.372, 6.125], [9.318, 0.576, 5.344], [6.965, 2.13, 13.678], [5.131, 6.697, 5.338], [0.238, 8.361, 11.894], [0.59, 4.994, 9.227], [9.81, 5.878, 15.58], [8.843, 1.992, 6.004], [10.344, 5.91, 5.722], [7.461, 5.685, 8.536], [9.013, 8.357, 5.984], [1.593, 8.544, 7.708], [8.063, 6.635, 11.465], [6.5, 4.325, 5.383], [5.444, 8.705, 9.964], [1.2, 0.676, 14.979], [5.953, 2.95, 5.985], [1.478, 8.065, 9.261], [8.319, 5.181, 12.247], [3.918, 0.04, 8.571], [9.714, 4.967, 10.129], [7.731, 0.734, 13.477], [4.181, 8.939, 8.928], [9.634, 3.344, 5.514], [9.035, 6.769, 6.186], [1.346, 0.962, 8.376], [1.663, 3.653, 11.706], [7.91, 0.394, 11.864], [6.416, 5.857, 5.805], [0.522, 8.821, 10.329], [2.049, 9.017, 6.225], [7.157, 1.474, 9.453], [10.226, 0.905, 8.407], [7.387, 6.459, 9.985], [4.352, 7.884, 7.677], [3.193, 3.701, 6.334], [1.108, 6.507, 9.152], [9.306, 4.107, 11.441], [0.735, 9.336, 5.368], [2.976, 8.339, 9.843], [3.192, 5.319, 15.377], [9.304, 1.963, 7.573], [8.278, 1.347, 10.612], [8.743, 6.346, 7.758], [9.842, 10.011, 7.68], [8.459, 0.182, 17.214], [4.4, 3.028, 5.421], [9.285, 7.607, 11.724], [3.531, 5.275, 6.815], [5.372, 3.284, 10.139], [8.374, 2.842, 11.238], [7.236, 1.981, 5.669], [2.794, 10.474, 6.333], [9.833, 9.723, 6.08], [7.792, 6.409, 5.23], [10.463, 10.302, 14.428], [1.343, 7.353, 12.415], [3.943, 6.858, 6.441], [9.703, 0.957, 9.939], [7.516, 4.09, 8.853], [1.595, 4.099, 10.105], [2.828, 7.73, 5.628], [3.059, 2.506, 7.456], [2.815, 0.906, 7.686], [6.798, 7.365, 12.221], [3.439, 9.569, 17.307], [7.561, 5.531, 17.661], [8.673, 3.278, 16.007], [3.816, 7.153, 18.058], [0.427, 5.654, 23.339], [5.29, 0.284, 19.484], [0.458, 0.875, 19.673], [6.036, 4.076, 18.315], [2.178, 8.318, 22.234], [7.426, 5.655, 23.339], [0.11, 3.63, 12.253], [5.167, 4.5, 13.867], [7.427, 6.907, 21.756], [5.328, 8.079, 20.084], [9.176, 8.318, 22.237], [8.986, 0.378, 19.875], [7.424, 4.183, 21.951], [5.673, 3.067, 22.241], [0.425, 9.433, 21.952], [9.174, 4.507, 23.766], [7.427, 0.402, 23.345], [7.424, 1.656, 21.764], [8.572, 7.822, 17.544], [0.426, 0.401, 23.346], [5.68, 9.755, 23.767], [2.176, 4.504, 23.769], [1.226, 5.713, 16.1], [7.28, 2.396, 18.278], [7.429, 9.436, 21.948], [2.522, 0.322, 19.761], [7.884, 6.633, 19.558], [5.736, 2.758, 20.122], [5.671, 1.699, 23.718], [0.87, 6.366, 17.858], [2.174, 6.947, 23.707], [0.532, 7.341, 19.613], [5.676, 6.95, 23.709], [3.925, 5.654, 23.337], [3.797, 2.011, 19.539], [3.922, 4.181, 21.949], [9.174, 9.753, 23.77], [9.177, 1.697, 23.718], [9.123, 2.08, 17.423], [9.142, 8.095, 20.187], [6.216, 8.17, 14.141], [2.173, 1.694, 23.72], [3.851, 9.311, 19.263], [5.673, 4.509, 23.763], [2.103, 1.94, 16.285], [9.553, 5.65, 19.643], [3.506, 1.813, 17.638], [2.174, 3.064, 22.244], [0.426, 6.906, 21.754], [3.926, 6.907, 21.754], [2.178, 9.752, 23.764], [4.096, 4.238, 18.83], [9.178, 6.948, 23.711], [9.805, 2.719, 19.365], [2.289, 8.252, 20.146], [0.426, 1.654, 21.762], [1.261, 3.787, 16.798], [2.018, 2.789, 20.135], [9.174, 3.066, 22.243], [4.003, 6.127, 19.763], [3.923, 1.655, 21.762], [5.679, 8.318, 22.235], [6.116, 5.541, 19.719], [3.928, 0.402, 23.345], [3.93, 9.434, 21.951], [2.054, 5.728, 20.041], [7.118, 1.068, 19.778], [0.426, 4.181, 21.952], [0.127, 9.57, 12.975], [5.536, 4.054, 16.304], [2.098, 7.54, 15.546], [2.444, 4.77, 12.592], [8.388, 6.462, 16.386], [0.305, 9.23, 18.51], [4.419, 6.07, 11.404], [0.82, 4.272, 19.049], [4.412, 3.749, 11.901], [9.576, 9.344, 17.251], [5.195, 7.589, 11.296], [7.326, 6.648, 15.006], [3.061, 6.672, 13.358], [7.306, 4.011, 14.571], [3.452, 2.759, 15.05], [2.68, 2.437, 11.752], [4.614, 8.319, 12.82], [0.564, 1.312, 17.673], [3.465, 8.023, 16.536], [9.183, 0.8, 14.215], [6.952, 9.938, 14.111], [4.82, 7.895, 15.453]]}, "structure_after_r2SCAN": {"cell_angstrom": [10.5, 10.5, 29.0], "elements": "O O O Si O Si O Si O O O Si Si O Si O Si O O Si O O O Si Si O O O Si Si O Si O Si O Si O Si O Si O O Si O Si O O O O Si O O O O O O O O O O Si O Si O Si O O O O O Si O O O O O Hf O Hf Hf Hf Hf O O O O Hf O O Hf O O Hf O O Hf O O Hf O O O Hf O O O O Hf O Hf Hf O O O Hf O Hf O Hf O Hf O O Hf O O O O O O O O O O Hf Hf O Hf O Hf O O Hf O O O O O Ge O O Y Y Ge Ge O Y Y O O O O Ge O O O", "tags": "0001011001011100000101101101110001101010100110110100101011000011010100011111211122112121222222122211211121212212221112121112222121121121221221121111111111111111111111", "positions_angstrom": [[5.747, 2.725, 7.574], [1.735, 3.892, 5.606], [0.318, 4.396, 7.752], [6.39, 2.894, 9.05], [6.294, 5.914, 7.434], [4.125, 4.392, 14.873], [9.921, 9.36, 15.226], [0.259, 4.372, 6.125], [9.318, 0.576, 5.344], [6.65, 2.208, 13.418], [5.131, 6.697, 5.338], [0.197, 8.361, 11.836], [0.662, 4.946, 9.205], [9.642, 6.189, 15.231], [8.843, 1.992, 6.004], [10.344, 5.91, 5.722], [7.461, 5.685, 8.536], [9.013, 8.357, 5.984], [1.593, 8.544, 7.708], [8.057, 6.656, 11.442], [6.5, 4.325, 5.383], [5.521, 8.836, 9.88], [1.009, 0.963, 14.727], [5.953, 2.95, 5.985], [1.552, 8.007, 9.237], [8.375, 5.196, 12.214], [3.918, 0.04, 8.571], [9.802, 5.043, 10.131], [7.545, 0.853, 13.281], [4.217, 8.965, 8.899], [9.634, 3.344, 5.514], [9.035, 6.769, 6.186], [1.346, 0.962, 8.376], [1.722, 3.38, 11.491], [7.71, 0.444, 11.698], [6.416, 5.857, 5.805], [0.526, 8.704, 10.262], [2.049, 9.017, 6.225], [7.213, 1.513, 9.341], [10.226, 0.905, 8.407], [7.405, 6.467, 9.965], [4.352, 7.884, 7.677], [3.193, 3.701, 6.334], [1.346, 6.404, 9.175], [9.405, 4.133, 11.411], [0.735, 9.336, 5.368], [3.012, 8.399, 9.838], [3.043, 5.609, 14.889], [9.304, 1.963, 7.573], [8.286, 1.385, 10.526], [8.743, 6.346, 7.758], [9.842, 10.011, 7.68], [8.302, 0.498, 16.661], [4.4, 3.028, 5.421], [9.221, 7.68, 11.699], [3.531, 5.275, 6.815], [5.382, 3.147, 10.248], [8.473, 2.863, 11.194], [7.236, 1.981, 5.669], [2.794, 10.474, 6.333], [9.833, 9.723, 6.08], [7.792, 6.409, 5.23], [10.344, 10.524, 14.127], [1.181, 7.265, 12.444], [3.943, 6.858, 6.441], [9.727, 0.936, 9.944], [7.516, 4.09, 8.853], [1.54, 3.802, 9.919], [2.828, 7.73, 5.628], [3.059, 2.506, 7.456], [2.815, 0.906, 7.686], [6.778, 7.374, 12.156], [3.203, 10.018, 17.001], [7.373, 5.785, 17.401], [8.448, 3.562, 15.723], [3.49, 7.583, 17.789], [0.111, 6.083, 22.979], [4.926, 0.722, 19.17], [0.185, 1.325, 19.357], [5.758, 4.456, 18.005], [1.862, 8.747, 21.874], [7.11, 6.083, 22.979], [0.223, 3.64, 12.192], [5.058, 4.629, 13.531], [7.112, 7.336, 21.396], [5.042, 8.535, 19.757], [8.86, 8.746, 21.877], [8.636, 0.845, 19.281], [7.109, 4.612, 21.592], [5.358, 3.496, 21.881], [0.11, 9.862, 21.592], [8.859, 4.935, 23.406], [7.112, 0.831, 22.985], [7.108, 2.085, 21.404], [8.303, 8.12, 17.149], [0.11, 0.83, 22.986], [5.365, 10.184, 23.407], [1.86, 4.933, 23.409], [1.084, 6.187, 15.69], [6.918, 2.711, 17.92], [7.113, 9.864, 21.588], [2.194, 0.749, 19.412], [7.6, 7.032, 19.212], [5.432, 3.186, 19.779], [5.355, 2.128, 23.358], [0.596, 6.757, 17.463], [1.859, 7.376, 23.347], [0.245, 7.716, 19.227], [5.36, 7.378, 23.349], [3.609, 6.083, 22.977], [3.478, 2.44, 19.184], [3.607, 4.61, 21.589], [8.858, 10.182, 23.41], [8.862, 2.126, 23.358], [8.781, 2.357, 17.174], [8.832, 8.515, 19.82], [6.083, 8.307, 14.009], [1.858, 2.123, 23.36], [3.531, 9.716, 18.947], [5.358, 4.938, 23.403], [1.854, 2.355, 15.935], [9.291, 6.077, 19.282], [3.229, 2.228, 17.288], [1.858, 3.493, 21.884], [0.11, 7.335, 21.394], [3.611, 7.336, 21.394], [1.863, 10.181, 23.405], [3.797, 4.636, 18.487], [8.863, 7.376, 23.351], [9.466, 3.175, 19.139], [1.968, 8.66, 19.813], [0.11, 2.083, 21.402], [1.149, 4.242, 16.355], [1.692, 3.204, 19.776], [8.858, 3.495, 21.883], [3.682, 6.505, 19.427], [3.607, 2.084, 21.402], [5.363, 8.747, 21.875], [5.802, 5.98, 19.354], [3.612, 0.83, 22.985], [3.615, 9.863, 21.591], [1.725, 6.102, 19.665], [6.75, 1.463, 19.466], [0.11, 4.61, 21.592], [0.134, 9.712, 12.741], [5.302, 4.372, 16.014], [2.018, 7.934, 15.246], [2.721, 4.448, 12.172], [8.22, 6.648, 16.102], [0.038, 9.6, 18.132], [4.438, 6.2, 10.976], [0.514, 4.647, 18.593], [4.45, 2.917, 12.127], [9.335, 9.622, 16.858], [5.275, 7.652, 11.142], [7.102, 6.674, 14.752], [3.115, 6.46, 12.747], [7.16, 4.247, 14.2], [3.334, 2.992, 14.665], [2.528, 2.02, 11.64], [4.567, 8.316, 12.676], [0.313, 1.891, 17.406], [3.314, 8.469, 16.241], [9.062, 1.018, 13.857], [6.848, 10.068, 13.982], [4.861, 8.295, 15.48]]}, "run_times": ["melt and quench of 2 cells with the learned potential PET-MAD, 64 runs (166 atoms): 2,985 to 5,822 s each on 4 vCPUs (AMD EPYC, Intel Xeon).", "r²SCAN relaxation, 128 runs (166 atoms): 103 to 894 s each on 16 vCPUs (AMD EPYC, Intel Xeon).", "HSE06 single point, 4 runs (166 atoms): 470 to 863 s each on 16 vCPUs (AMD EPYC, Intel Xeon)."]}